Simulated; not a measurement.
{"formula": "Ac2IrTe", "space_group": "R-3m", "property": "electric field gradients and quadrupole couplings", "method": {"name": "r²SCAN+rVV10", "program": "dft", "known_error": "These runs use's own PAW data, which differ from the ground state's."}, "notes": ["The gradients are for atoms at rest. Vzz is the tensor's principal value of largest size. A coupling is the size of eQVzz/h, for the isotope's tabulated quadrupole moment Q (Stone, IAEA, INDC(NDS)-0833, 2021).", "Spin–orbit coupling is left out, which can move the gradients at and beside Ir and Te. In our tests it moved some heavy elements' by next to nothing, and Bi's in Bi₂Se₃ by over half.", "We haven't compared a gradient at Ac with measurement, so the known error doesn't cover it."], "caution": "Some of these results are doubtful; see the notes after them.", "structure": {"cell": {"a": 4.41, "c": 23.555}, "sites": [["Ac", "6c", 0, 0, 0.2639], ["Ir", "3a", 0, 0, 0], ["Te", "3b", 0, 0, 0.5]], "relaxed_in": "r²SCAN+rVV10", "starting_structure": "a calculated one from the Alexandria database"}, "values": {"sites": {"Ac": {"Vzz_1e21_V_per_m2": -6.82, "asymmetry": 0.0}, "Ir": {"Vzz_1e21_V_per_m2": -9.37, "asymmetry": 0.0, "Vzz_axis": "along c", "isotope": "191Ir", "quadrupole_coupling_size_MHz": 185, "highest_NQR_line_MHz": 92.5}, "Te": {"Vzz_1e21_V_per_m2": 7.96, "asymmetry": 0.0}}}, "ground_state": {"method": "r²SCAN+rVV10", "program": "dft", "energy_above_hull_meV_per_atom": 0, "magnetic_order": "none"}, "notes_on_the_results": {"notes": ["By Löwdin's projections in the DFT code, Ir's d orbitals hold 8.21 electrons, and dxy + dx²−y² − (dxz + dyz)/2 − dz² is −0.03, with z along the axis of Vzz. These counts move charge from anions to cations, so they compare only between sites with like neighbours, and to about 0.03 electron. A positive imbalance makes Vzz more positive, but uneven p orbitals, which aren't counted, often outweigh it.", "The gradient at Ir is less sure than the known error says.", "At Ac and Te, a coarser mesh of k-points may change the gradient by up to a quarter, or by 0.04 × 10²¹ V/m² where it is small."]}, "run_times": {"this_property": ["r²SCAN+rVV10 single point with electric field gradients (4 atoms, 8,788 k-points): 76 s on 4 vCPUs (Intel Xeon).", "r²SCAN+rVV10 single point with electric field gradients on a coarser k-mesh as a check (4 atoms, 3,200 k-points): 60 s on 4 vCPUs (Intel Xeon).", "r²SCAN+rVV10 single point (4 atoms, 1,728 k-points): 20 s on 4 vCPUs (AMD EPYC).", "Together these used 10 vCPU-minutes."]}}